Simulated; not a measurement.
{"formula": "Ca2Mg(NO3)6·12H2O", "space_group": "R-3", "property": "refractive index and optical absorption", "method": {"name": "r²SCAN+rVV10 by independent particles, moved to HSE06's gap, without excitons, local fields, phonons or spin–orbit coupling", "program": "dft", "known_error": "In our tests on three crystals of molecules or rare-gas atoms the refractive index was 6 to 9% too high, partly because their relaxed cells are denser than the measured ones."}, "notes": ["The nitrate ion also absorbs light near 4.1 eV, by an excitation within the ion, which a band gap leaves out (in water at 303 nm: Holliman et al., 2017, Sci. Rep. 7, 11105).", "The onsets rest on HSE06's gap, which is too narrow in such crystals, and leave out excitons, which lower a real edge and so take back much of that error, or reverse it. In our two tests, that gap lay 0.3 and 0.4 eV above the measured edge of absorption.", "The remaining notes are on the crystal's structure and ground state.", "In a crystal of molecules, the gap in r²SCAN+rVV10 was typically 35 to 45% narrower than by G₀W₀ in our tests."], "values": {"refractive_index_at_long_wavelengths": 1.55, "electronic_permittivity": 2.4, "refractive_index_at_589_nm": 1.57, "refractive_index_at_589_nm_by_polarisation": {"across c": 1.57, "along c": 1.55}, "birefringence_at_long_wavelengths": 0.021, "birefringence_at_589_nm": 0.023, "abbe_number": 48, "onset_of_direct_absorption_at_1_per_μm_eV": 5.83, "onset_above_band_gap_eV": 0.0, "onset_of_direct_absorption_at_10_per_μm_eV": 6.75, "direct_absorption_at_589_nm_per_μm": 0, "efficiency_of_an_ideal_solar_cell_0.5_μm_thick_by_direct_absorption_percent": 0.0}, "structure": {"cell": {"a": 10.261, "c": 19.243}, "sites": [["Ca", "6c", 0, 0, 0.2843], ["Mg", "3a", 0, 0, 0], ["N", "18f", 0.0537, 0.4618, 0.882], ["H", "18f", 0.0082, 0.2198, 0.3821], ["H", "18f", 0.0444, 0.5156, 0.6374], ["H", "18f", 0.0769, 0.2175, 0.5955], ["H", "18f", 0.0877, 0.8714, 0.8968], ["O", "18f", 0.026, 0.8463, 0.8073], ["O", "18f", 0.0278, 0.7594, 0.4756], ["O", "18f", 0.0555, 0.5429, 0.9319], ["O", "18f", 0.0801, 0.8705, 0.6362], ["O", "18f", 0.0846, 0.1971, 0.9432]], "relaxed_in": "r²SCAN+rVV10", "starting_structure": "a calculated one from the Materials Cloud three-dimensional crystals database, as copied in the data set Massive Atomic Diversity"}, "ground_state": {"method": "r²SCAN+rVV10", "program": "dft", "energy_above_hull_meV_per_atom": 0, "magnetic_order": "none"}, "notes_on_the_results": {"notes": ["Every transition is moved up by 1.51 eV, which makes the least direct gap 5.83 eV, as in HSE06. That is also its band gap.", "The transition across r²SCAN+rVV10's least direct gap, at Γ, is weak: its Kane energy 2|p|²/m is 0.15 eV, as a mean over polarisations (0.22 across c and 0.00 along c). That is summed over the 2 transitions within about 0.03 eV of the lowest. The first transition at that point whose mean Kane energy is 1 eV or more lies 0.95 eV higher.", "Up to 13 eV, the mean ε₂, smoothed by 0.1 eV, has peaks of 0.34 at 6.0 eV, 5.6 at 7.2 eV and 1.6 at 10.4 eV."]}, "run_times": {"this_property": ["HSE06 single point with band energies (63 atoms, 16 k-points, bands at 3 k-points): 31 s on 16 vCPUs (Intel Xeon 6975P-C).", "r²SCAN+rVV10 single point with independent-particle optics (63 atoms, 50 k-points, 288 bands, k·p interpolation between the k-points): 62 s on 16 vCPUs (Intel Xeon).", "r²SCAN+rVV10 single point with independent-particle optics (63 atoms, 50 k-points, 1 k-point for the optics, 103 empty bands): 20 s on 16 vCPUs (AMD EPYC).", "Together these used 30 vCPU-minutes."]}}